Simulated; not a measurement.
{"formula": "Cu2ScO4", "space_group": "I4_1/a", "property": "effective masses", "method": {"name": "r²SCAN without spin–orbit coupling or phonons, as the bare bands' conductivity masses, averaged over each edge's carriers at 300 K", "program": "The DFT code and BoltzTraP2 26.3.1"}, "notes": ["A carrier's mass is the harmonic mean over directions.", "The distance to the next band is the least at one k-point, among the states within 0.1 eV of the edge.", "The masses are averaged over magnetic domains.", "The moments are held in their order, which a real crystal may have lost at 300 K. Another order, even of nearly the same energy, can halve or double a heavy mass.", "The remaining notes are on the crystal's structure and ground state.", "r²SCAN can choose the wrong magnetic order, or give one to a crystal that really has none."], "caution": "Some of these results are doubtful; see the notes after them.", "values": {"electron_mass_mₑ": 1.9, "electron_masses_by_direction_mₑ": {"in the ab plane": 1.6, "along c": 3.0}, "electron_density_of_states_mass_mₑ": 2.2, "effective_density_of_conduction_states_at_300_K_per_cm3": 8.4e+19, "distance_to_the_next_conduction_band_of_its_spin_eV": 0.04, "hole_mass_mₑ": 7.7, "hole_masses_by_direction_mₑ": {"in the ab plane": 8.1, "along c": 7.1}, "hole_density_of_states_mass_mₑ": 7.2, "effective_density_of_valence_states_at_300_K_per_cm3": 4.8e+20, "distance_to_the_next_valence_band_of_its_spin_eV": 0.07}, "structure": {"origin_choice": 2, "cell": {"a": 5.435, "c": 9.365}, "sites": [["Cu", "8c", 0, 0, 0], ["Sc", "4b", 0, 0.25, 0.625], ["O", "16f", 0.1548, 0.0547, 0.8219]], "relaxed_in": "r²SCAN", "starting_structure": "a calculated one from the Alexandria database"}, "ground_state": {"method": "r²SCAN", "program": "dft", "energy_above_hull_meV_per_atom": 5, "magnetic_order": "antiferromagnetic"}, "notes_on_the_results": {"notes": ["The gap of these bands, 0.33 eV, is well under HSE06's, 1.76, but HSE06 can overstate the gaps of such compounds, so either may be the nearer.", "The real crystal may be a metal, without these band edges.", "The magnetic cell is twice as large as the crystal's primitive cell. That folds the bands, so the next band can be the same one, brought from another wavevector.", "The remaining notes are on the crystal's structure and ground state.", "In its magnetic order, a distortion strains the crystal by up to 2.2% and shifts atoms by up to 0.04 Å, which is averaged out in the structure that is given.", "Without a U, the gap in r²SCAN of a compound with moments on an open d shell can be several times too narrow."], "on_the_method": {"known_error": "We have no test on magnets or on bands as narrow as its holes', whose masses depend strongly on the functional, and whose real carriers often hop as small polarons."}}, "run_times": {"this_property": ["r²SCAN single point with band energies, 5 runs (28 atoms, 500 k-points, spin-polarised): from 5.2 min (bands at 114 k-points) to 21 min (bands at 320 k-points) on 16 vCPUs (AMD EPYC), summing to 66 min.", "BoltzTraP2, band interpolation and Boltzmann transport (28 atoms, 12 bands, 633 irreducible k-points): 17 s on 4 vCPUs (AMD EPYC).", "Together these used 18 vCPU-hours."]}}